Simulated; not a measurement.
{"material": "R-3m PdCoO₂(01-12) on P2₁/m TaSe₃(001)", "family": "joints between two conductors", "design": {"substrate": "TaSe3", "film": "PdCoO2", "fit": 1}, "method": "One abrupt interface between two stoichiometric slabs in vacuum, at 0 K, with the film strained to the substrate. Indices are on the axes of each space group's standard setting. Each crystal was relaxed beforehand in r²SCAN+rVV10 in VASP. The learned potential PET-MAD ranked its faces and endings, and with D3 chose the arrangement, and but for magnetic metals and some other magnets set the film's thinning and inner displacements and each slab's far face, which DFT holds as they are. r²SCAN+rVV10 in our DFT code (PAW, 480 eV, dipole correction) relaxed up to 6 Å on each side of the interface, and the same atoms of each slab alone, for up to three pairs of endings. The values are those of the pair with the highest work of separation less the cost of its two cuts, which is the potential's less what the bare slabs gain in DFT.", "check_against_measurements": {"summary": "The works were compared with published values for 30 pairs. The 6 pairs of solid elements, whose values rest on estimated surface energies, were 0.27 J/m² off (root mean square), but the 24 of a metal on a carbide, nitride or boride, mostly measured as liquid drops and then raised by 28% (the median by which the solid metals' calculated surface energies exceed their liquids' measured surface tensions), were 1.3 J/m² too high on average, and their differences hardly beat predicting none (1.15 against 1.26 J/m²). The work functions of 41 faces, nearly all of elements, were 0.31 eV off, and 0.11 eV too low on average. Works between other compounds, and the distance, are unchecked. About a fifth of the library was added after this comparison: most of its magnets, ordered alloys and semimetals, every crystal of over 24 atoms, and those with Pr, Nd or a noble gas.", "properties": {"work of separation": {"bar": "missed, with an error in a change of 1.18 J/m², against a bar of 0.45 and 1.44 for predicting no change", "least_change_taken_as_resolved": "1.45 J/m²"}, "contact potential": {"bar": "missed, with an error in a change of 0.41 eV, against a bar of 0.30 and 0.82 for predicting no change", "least_change_taken_as_resolved": "0.45 eV"}}}, "warnings": ["Nothing tests how far the two crystals would react in time, or whether this interface could be grown. Other faces, endings or oxygen contents can give very different values."], "substrate": {"formula": "TaSe3", "space_group": "P2_1/m", "lattice_lengths_A": [9.876, 3.516, 10.539], "face": "(001)", "cells_in_the_ending": 1, "outer_planes_before_relaxing": "Se, Se₂ at 0.6 Å, Ta at 1.1 Å, Ta at 2.5 Å", "on_the_relaxed_bare_face": "each element's outermost atom lies at a depth of 0.0 Å for Se and 1.4 Å for Ta", "bare_work_function_eV": 5.6}, "film": {"formula": "PdCoO2", "space_group": "R-3m", "lattice_lengths_A": [2.817, 2.817, 17.74], "face": "(01-12)", "cells_in_the_ending": 1, "outer_planes_before_relaxing": "O, PdCo at 0.5 Å, O at 1.1 Å, O at 2.4 Å", "on_the_relaxed_bare_face": "each element's outermost atom lies at a depth of 0.0 Å for O, 0.5 Å for Co and 0.6 Å for Pd", "note": "The lattice lengths are the unstrained crystal's, and the bare levels the strained film's.", "bare_work_function_eV": 5.02}, "fit": "6 cells of PdCoO₂(01-12) on 3 of TaSe₃(001), with [6-4-21] along [1-10], in 104.2 Å² and 216 atoms; the film is strained by +1.7% and −1.2% in the plane and +0.0% along its normal", "values": {"work_of_separation_J_per_m2": 0.67, "shortest_distance_across_A": 2.47, "contact_potential_eV": -0.58}, "standard_errors": {}, "definitions": {"work_of_separation_J_per_m2": "The energy to part the interface into two relaxed slabs, with the film still strained.", "shortest_distance_across_A": "The shortest distance between an atom of the substrate and one of the film.", "contact_potential_eV": "The film's work function less the substrate's, on the bare faces that join."}, "search": ["the learned potential PET-MAD, with D3's dispersion, relaxed 32 placings, and has a work of separation of 0.69 J/m² for this one", "TaSe₃ ends, before relaxing and in one cell of its face, in Se, Se₂ at 0.6 Å, Ta at 1.1 Å, Ta at 2.5 Å", "PdCoO₂ ends, before relaxing and in one cell of its face, in O, PdCo at 0.5 Å, O at 1.1 Å, O at 2.4 Å"], "other_endings": [], "bonding": "shortest distance across 2.47 Å (Co–Se, the film's atom first); contacts within 1.17 times their covalent radii and 0.7 Å of both atoms' shortest: Co–Se 2.9 per nm² at 2.47–2.83 Å, Pd–Se 2.9 per nm² at 2.53–2.81 Å", "structure": {"cell_A": [[3.516, 9.876, 0.0], [-10.548, 0.0, 0.0], [0.0, 0.0, 44.8]], "symbols": "Se Se Se Ta Ta Se Se Se Se Se Se Ta Ta Se Se Se Se Se Se Ta Ta Se Se Se Se Se Se Ta Ta Se Se Se Se Se Se Ta Ta Se Se Se Se Se Se Ta Ta Se Se Se Se Se Se Ta Ta Se Se Se Se Se Se Ta Ta Se Se Se Se Se Se Ta Ta Se Se Se Se Se Se Ta Ta Se Se Se Se Se Se Ta Ta Se Se Se Se Se Se Ta Ta Se Se Se O Co Pd O O Co Pd O O Co Pd O O Co Pd O O Co Pd O O Co Pd O O Co Pd O O Co Pd O O Co Pd O O Co Pd O O Co Pd O O Co Pd O O Co Pd O O Co Pd O O Co Pd O O Co Pd O O Co Pd O O Co Pd O O Co Pd O O Co Pd O O Co Pd O O Co Pd O O Co Pd O O Co Pd O O Co Pd O O Co Pd O O Co Pd O O Co Pd O O Co Pd O O Co Pd O", "substrate_atoms": 96, "positions_from_the_learned_potential_A": [[-4.4, 9.42, 6.97], [-4.4, 6.3, 7.65], [-6.16, 3.51, 7.91], [-6.16, 8.17, 8.36], [-4.4, 4.4, 9.64], [-4.4, 9.16, 10.04], [-6.15, 2.49, 10.19], [-6.15, 6.25, 10.36], [-4.39, 4.48, 12.39], [-4.39, 8.24, 12.49], [-6.15, 1.61, 12.77], [-6.15, 6.35, 13.09], [-4.39, 2.58, 14.48], [-4.39, 7.17, 14.84], [-6.15, 4.47, 15.09], [-6.15, 0.93, 15.56], [-4.39, 2.91, 17.28], [-4.39, 9.25, 17.76], [-6.15, 6.55, 18.01], [-6.15, 1.26, 18.37], [-4.39, 7.37, 19.75], [-4.39, 2.24, 20.08], [-6.15, 5.48, 20.35], [-6.15, 9.24, 20.45], [-4.39, 7.45, 22.52], [-4.42, 1.33, 22.62], [-6.18, 4.56, 22.81], [-6.13, 9.31, 23.26], [-4.4, 5.46, 24.46], [-4.41, 0.3, 25.0], [-6.11, 7.38, 25.25], [-6.31, 4.18, 25.76], [-0.88, 9.42, 6.97], [-0.88, 6.3, 7.65], [-2.64, 3.51, 7.91], [-2.64, 8.17, 8.36], [-0.88, 4.4, 9.64], [-0.88, 9.16, 10.04], [-2.63, 2.49, 10.19], [-2.64, 6.25, 10.36], [-0.88, 4.48, 12.39], [-0.88, 8.24, 12.49], [-2.64, 1.61, 12.77], [-2.64, 6.35, 13.09], [-0.88, 2.58, 14.48], [-0.88, 7.17, 14.84], [-2.64, 4.47, 15.09], [-2.64, 0.93, 15.56], [-0.88, 2.91, 17.28], [-0.88, 9.25, 17.76], [-2.64, 6.55, 18.01], [-2.64, 1.26, 18.37], [-0.88, 7.37, 19.75], [-0.88, 2.24, 20.08], [-2.64, 5.48, 20.35], [-2.64, 9.24, 20.45], [-0.9, 7.46, 22.49], [-0.87, 1.32, 22.68], [-2.68, 4.52, 22.71], [-2.64, 9.3, 23.23], [-0.92, 5.47, 24.37], [-0.91, 0.34, 24.99], [-2.65, 7.24, 25.3], [-2.61, 3.72, 25.34], [2.63, 9.42, 6.97], [-7.92, 6.3, 7.65], [0.88, 3.51, 7.91], [0.88, 8.17, 8.36], [-7.91, 4.4, 9.64], [2.64, 9.16, 10.04], [0.88, 2.49, 10.19], [0.88, 6.25, 10.36], [-7.91, 4.48, 12.39], [2.64, 8.24, 12.49], [-9.67, 1.61, 12.77], [0.88, 6.35, 13.09], [-7.91, 2.58, 14.48], [-7.91, 7.17, 14.84], [0.88, 4.47, 15.09], [-9.67, 0.93, 15.56], [-7.91, 2.91, 17.28], [2.64, 9.25, 17.76], [0.88, 6.55, 18.01], [-9.67, 1.26, 18.37], [-7.91, 7.37, 19.75], [-7.91, 2.24, 20.08], [0.88, 5.48, 20.35], [0.88, 9.24, 20.45], [2.64, 7.49, 22.49], [-7.9, 1.33, 22.63], [0.88, 4.53, 22.76], [0.86, 9.32, 23.21], [-7.98, 5.6, 24.42], [-7.9, 0.4, 24.94], [0.83, 7.37, 25.08], [0.77, 4.11, 25.76], [-0.33, 7.73, 37.83], [0.26, 9.39, 37.29], [0.76, 6.21, 37.25], [-1.6, 9.55, 36.83], [0.48, 9.07, 35.49], [-1.34, 9.16, 34.98], [1.59, 7.52, 34.95], [-4.32, 1.02, 34.43], [-1.05, 8.75, 33.15], [-4.04, 0.61, 32.62], [0.06, 7.2, 32.62], [-5.85, 0.7, 32.09], [-3.75, 0.21, 30.8], [-5.57, 0.29, 30.26], [0.88, 8.54, 30.3], [2.0, 6.97, 29.79], [-1.79, 9.78, 28.42], [2.23, 6.64, 28.0], [-0.63, 8.22, 28.03], [0.47, 6.68, 27.56], [-2.67, 6.08, 37.83], [-2.09, 7.74, 37.29], [-1.58, 4.56, 37.25], [-3.95, 7.9, 36.83], [-1.87, 7.43, 35.49], [-3.68, 7.52, 34.98], [-0.75, 5.87, 34.95], [-3.15, 9.25, 34.43], [-3.39, 7.11, 33.15], [-2.86, 8.84, 32.62], [-2.28, 5.55, 32.62], [-4.68, 8.93, 32.08], [-2.59, 8.44, 30.8], [-4.4, 8.52, 30.25], [-1.47, 6.87, 30.3], [-0.35, 5.32, 29.76], [-4.15, 8.14, 28.4], [-0.04, 4.95, 27.92], [-2.96, 6.6, 27.95], [-1.84, 5.09, 27.47], [2.02, 9.38, 37.83], [-0.91, 1.16, 37.29], [-7.44, 7.86, 37.25], [-2.78, 1.32, 36.83], [-0.7, 0.84, 35.49], [-2.51, 0.93, 34.98], [-6.61, 9.16, 34.95], [-1.98, 2.67, 34.43], [-2.22, 0.52, 33.15], [-1.69, 2.26, 32.62], [2.41, 8.84, 32.62], [-3.51, 2.35, 32.08], [-1.41, 1.85, 30.79], [-3.21, 1.95, 30.24], [-0.3, 0.3, 30.27], [-6.21, 8.62, 29.71], [-2.94, 1.58, 28.38], [-6.0, 8.25, 27.88], [1.69, 9.85, 27.95], [2.75, 8.31, 27.45], [-5.02, 4.44, 37.83], [-4.43, 6.1, 37.29], [-3.92, 2.92, 37.25], [-6.29, 6.25, 36.83], [-4.21, 5.78, 35.49], [-6.03, 5.87, 34.98], [-3.09, 4.23, 34.95], [-5.49, 7.61, 34.43], [-5.74, 5.46, 33.15], [-5.21, 7.2, 32.62], [-4.62, 3.9, 32.62], [-7.02, 7.29, 32.09], [-4.92, 6.79, 30.79], [-6.73, 6.88, 30.26], [-3.81, 5.24, 30.25], [-2.68, 3.68, 29.73], [-6.46, 6.5, 28.43], [-2.45, 3.37, 27.87], [-5.32, 4.92, 27.98], [-4.25, 3.36, 27.49], [-7.36, 2.79, 37.83], [-6.77, 4.45, 37.29], [-6.27, 1.27, 37.25], [-8.64, 4.61, 36.83], [-6.56, 4.14, 35.49], [-8.37, 4.23, 34.98], [-5.44, 2.58, 34.95], [-7.84, 5.96, 34.43], [-8.08, 3.82, 33.15], [-7.55, 5.55, 32.62], [-6.97, 2.26, 32.62], [1.18, 5.64, 32.1], [-7.26, 5.15, 30.81], [1.47, 5.23, 30.28], [-6.14, 3.59, 30.3], [-5.03, 2.03, 29.75], [-8.77, 4.83, 28.48], [-4.81, 1.68, 27.96], [-7.67, 3.23, 28.0], [-6.59, 1.7, 27.45], [-9.7, 1.15, 37.83], [-9.12, 2.81, 37.29], [-5.1, 9.5, 37.25], [-0.43, 2.96, 36.83], [-8.9, 2.49, 35.49], [-0.17, 2.58, 34.98], [-7.78, 0.93, 34.95], [0.37, 4.31, 34.43], [0.12, 2.17, 33.15], [0.65, 3.9, 32.62], [-9.31, 0.61, 32.62], [-1.16, 3.99, 32.08], [0.94, 3.5, 30.8], [-0.88, 3.59, 30.25], [-8.5, 1.94, 30.28], [-7.39, 0.38, 29.75], [-0.61, 3.2, 28.41], [-7.17, 0.04, 27.95], [0.51, 1.61, 27.96], [-8.95, 0.08, 27.42]], "relaxed_positions_A": [[-4.4, 9.42, 6.97], [-4.4, 6.3, 7.65], [-6.16, 3.51, 7.91], [-6.16, 8.17, 8.36], [-4.4, 4.4, 9.64], [-4.4, 9.16, 10.04], [-6.15, 2.49, 10.19], [-6.15, 6.25, 10.36], [-4.39, 4.48, 12.39], [-4.39, 8.24, 12.49], [-6.15, 1.61, 12.77], [-6.15, 6.35, 13.09], [-4.39, 2.58, 14.48], [-4.39, 7.17, 14.84], [-6.15, 4.47, 15.09], [-6.15, 0.93, 15.56], [-4.39, 2.91, 17.28], [-4.39, 9.25, 17.76], [-6.15, 6.55, 18.01], [-6.15, 1.26, 18.37], [-4.39, 7.37, 19.75], [-4.39, 2.24, 20.08], [-6.15, 5.48, 20.35], [-6.15, 9.24, 20.45], [-4.38, 7.48, 22.52], [-4.39, 1.36, 22.58], [-6.17, 4.58, 22.86], [-6.12, 9.35, 23.25], [-4.38, 5.48, 24.52], [-4.39, 0.27, 25.01], [-6.1, 7.4, 25.24], [-6.33, 4.2, 25.8], [-0.88, 9.42, 6.97], [-0.88, 6.3, 7.65], [-2.64, 3.51, 7.91], [-2.64, 8.17, 8.36], [-0.88, 4.4, 9.64], [-0.88, 9.16, 10.04], [-2.63, 2.49, 10.19], [-2.64, 6.25, 10.36], [-0.88, 4.48, 12.39], [-0.88, 8.24, 12.49], [-2.64, 1.61, 12.77], [-2.64, 6.35, 13.09], [-0.88, 2.58, 14.48], [-0.88, 7.17, 14.84], [-2.64, 4.47, 15.09], [-2.64, 0.93, 15.56], [-0.88, 2.91, 17.28], [-0.88, 9.25, 17.76], [-2.64, 6.55, 18.01], [-2.64, 1.26, 18.37], [-0.88, 7.37, 19.75], [-0.88, 2.24, 20.08], [-2.64, 5.48, 20.35], [-2.64, 9.24, 20.45], [-0.88, 7.48, 22.51], [-0.86, 1.34, 22.61], [-2.67, 4.57, 22.74], [-2.62, 9.36, 23.22], [-0.92, 5.46, 24.45], [-0.89, 0.3, 25.0], [-2.64, 7.24, 25.31], [-2.62, 3.64, 25.38], [2.63, 9.42, 6.97], [-7.92, 6.3, 7.65], [0.88, 3.51, 7.91], [0.88, 8.17, 8.36], [-7.91, 4.4, 9.64], [2.64, 9.16, 10.04], [0.88, 2.49, 10.19], [0.88, 6.25, 10.36], [-7.91, 4.48, 12.39], [2.64, 8.24, 12.49], [-9.67, 1.61, 12.77], [0.88, 6.35, 13.09], [-7.91, 2.58, 14.48], [-7.91, 7.17, 14.84], [0.88, 4.47, 15.09], [-9.67, 0.93, 15.56], [-7.91, 2.91, 17.28], [2.64, 9.25, 17.76], [0.88, 6.55, 18.01], [-9.67, 1.26, 18.37], [-7.91, 7.37, 19.75], [-7.91, 2.24, 20.08], [0.88, 5.48, 20.35], [0.88, 9.24, 20.45], [2.65, 7.51, 22.49], [-7.89, 1.35, 22.57], [0.88, 4.54, 22.79], [0.88, 9.35, 23.21], [-7.99, 5.61, 24.46], [-7.84, 0.32, 24.96], [0.84, 7.39, 25.1], [0.78, 4.11, 25.81], [-0.34, 7.73, 37.87], [0.24, 9.39, 37.32], [0.75, 6.22, 37.28], [-1.62, 9.55, 36.86], [0.46, 9.08, 35.52], [-1.36, 9.17, 35.01], [1.58, 7.52, 34.98], [-4.34, 1.03, 34.47], [-1.07, 8.76, 33.18], [-4.05, 0.62, 32.65], [0.05, 7.2, 32.65], [-5.87, 0.71, 32.12], [-3.77, 0.21, 30.83], [-5.59, 0.3, 30.29], [0.87, 8.54, 30.33], [1.99, 6.98, 29.83], [-1.82, 9.79, 28.46], [2.22, 6.65, 28.04], [-0.65, 8.22, 28.08], [0.46, 6.69, 27.6], [-2.69, 6.09, 37.87], [-2.1, 7.75, 37.32], [-1.6, 4.57, 37.28], [-3.97, 7.91, 36.86], [-1.88, 7.43, 35.52], [-3.7, 7.52, 35.01], [-0.77, 5.88, 34.98], [-3.17, 9.26, 34.47], [-3.41, 7.11, 33.18], [-2.88, 8.85, 32.65], [-2.3, 5.56, 32.65], [-4.7, 8.94, 32.12], [-2.61, 8.44, 30.83], [-4.42, 8.53, 30.28], [-1.49, 6.88, 30.34], [-0.37, 5.33, 29.8], [-4.17, 8.14, 28.44], [-0.05, 4.97, 27.97], [-2.96, 6.6, 28.01], [-1.83, 5.12, 27.46], [2.0, 9.38, 37.87], [-0.93, 1.16, 37.32], [-7.46, 7.86, 37.28], [-2.79, 1.32, 36.86], [-0.71, 0.85, 35.52], [-2.53, 0.94, 35.01], [-6.63, 9.17, 34.98], [-2.0, 2.67, 34.47], [-2.24, 0.53, 33.18], [-1.71, 2.26, 32.65], [2.39, 8.85, 32.65], [-3.52, 2.35, 32.11], [-1.43, 1.86, 30.83], [-3.23, 1.96, 30.27], [-0.31, 0.3, 30.31], [-6.23, 8.62, 29.76], [-2.97, 1.59, 28.43], [-6.02, 8.26, 27.93], [1.67, 9.86, 28.02], [2.73, 8.31, 27.51], [-5.03, 4.44, 37.87], [-4.45, 6.1, 37.32], [-3.94, 2.92, 37.28], [-6.31, 6.26, 36.86], [-4.23, 5.79, 35.52], [-6.04, 5.88, 35.01], [-3.11, 4.23, 34.98], [-5.51, 7.61, 34.47], [-5.75, 5.47, 33.18], [-5.22, 7.2, 32.65], [-4.64, 3.91, 32.65], [-7.04, 7.29, 32.12], [-4.94, 6.8, 30.82], [-6.75, 6.89, 30.3], [-3.82, 5.25, 30.28], [-2.71, 3.69, 29.76], [-6.48, 6.5, 28.47], [-2.47, 3.39, 27.87], [-5.33, 4.93, 28.01], [-4.29, 3.36, 27.5], [-7.38, 2.8, 37.87], [-6.79, 4.46, 37.32], [-6.29, 1.28, 37.28], [-8.65, 4.61, 36.86], [-6.57, 4.14, 35.52], [-8.39, 4.23, 35.01], [-5.45, 2.58, 34.98], [-7.86, 5.96, 34.47], [-8.1, 3.82, 33.18], [-7.57, 5.56, 32.65], [-6.98, 2.26, 32.65], [1.16, 5.65, 32.14], [-7.27, 5.15, 30.84], [1.45, 5.24, 30.32], [-6.16, 3.59, 30.33], [-5.05, 2.03, 29.79], [-8.78, 4.84, 28.53], [-4.84, 1.7, 28.0], [-7.68, 3.23, 28.07], [-6.61, 1.71, 27.49], [-9.72, 1.15, 37.87], [-9.14, 2.81, 37.32], [-5.11, 9.51, 37.28], [-0.45, 2.97, 36.86], [-8.92, 2.5, 35.52], [-0.18, 2.58, 35.01], [-7.8, 0.94, 34.98], [0.35, 4.32, 34.47], [0.11, 2.17, 33.18], [0.64, 3.91, 32.65], [-9.33, 0.62, 32.65], [-1.18, 4.0, 32.12], [0.92, 3.5, 30.83], [-0.9, 3.6, 30.28], [-8.52, 1.94, 30.31], [-7.41, 0.39, 29.78], [-0.63, 3.21, 28.45], [-7.2, 0.05, 27.97], [0.48, 1.61, 28.04], [-8.99, 0.09, 27.48]], "largest_force_eV_per_A": 0.048}, "run_times": ["structure search with the learned potential PET-MAD and D3 (216 atoms): 372 s on 16 vCPUs (AMD EPYC).", "r²SCAN+rVV10 relaxation of a slab in our DFT code, 3 runs (96 to 216 atoms): 106 to 1,713 s each on 16 vCPUs (AMD EPYC, Intel Xeon).", "r²SCAN+rVV10 single point of a slab in our DFT code (216 atoms): 851 s on 60 vCPUs (Intel Xeon).", "r²SCAN+rVV10 single point of a slab in our DFT code, 2 runs (96 to 120 atoms): 186 to 360 s each on 16 vCPUs (AMD EPYC, Intel Xeon)."]}